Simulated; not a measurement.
{"formula": "Y4RhZn3", "space_group": "P4/mmm", "property": "relaxed structure and formation energy", "method": {"name": "r²SCAN", "program": "dft", "known_error": "On alloys and other crystals with few anions or none in our tests, it missed measured formation enthalpies by 0.05 eV per atom and volumes by 1.5% on average. Its competing phases and elements may have used any of our builds. Put on one zero, their energies agreed within 0.13 meV per atom in nine of ten, but about one magnetic run in fifty ended in another state."}, "notes": ["A learned potential took the relaxation's first steps, and DFT finished it. No distortion of lower symmetry was looked for, except any that an order of spins or orbitals brings, so the crystal may be unstable against one.", "The hull is built from a list of measured and predicted phases of these elements, in the same method. Most of those were relaxed by a learned potential and then loosely by DFT, which in a few left the potential's cell as it was.", "In our tests the cohesive energies of 22 transition metals missed by 0.4 eV per atom on average, and a compound carries its elements' errors in proportion.", "The states at the Fermi level are averaged over about 0.1 eV.", "A label such as Y1 counts that element's sites, in the structure's order.", "The formation energy is relative to hcp Y (ferromagnetic in r²SCAN, unlike the real metal; the moments lower that metal by about 40 meV per Y atom), fcc Rh and hcp Zn.", "Our list of phases has no other structure of this formula, so none was compared."], "structure": {"cell": {"a": 3.521, "c": 14.139}, "sites": [["Y", "2g", 0, 0, 0.1165], ["Y", "2g", 0, 0, 0.3725], ["Rh", "1c", 0.5, 0.5, 0], ["Zn", "1d", 0.5, 0.5, 0.5], ["Zn", "2h", 0.5, 0.5, 0.2471]], "relaxed_in": "r²SCAN", "before_relaxation": {"source": "a calculated one from the Alexandria database", "space_group": "P4/mmm", "cell": {"a": 3.559, "c": 14.072}, "sites": [["Y", "2g", 0, 0, 0.1158], ["Y", "2g", 0, 0, 0.3723], ["Rh", "1c", 0.5, 0.5, 0], ["Zn", "1d", 0.5, 0.5, 0.5], ["Zn", "2h", 0.5, 0.5, 0.2471]]}}, "values": {"formation_energy_eV_per_atom": -0.51, "energy_above_hull_meV_per_atom": 12, "cohesive_energy_eV_per_atom": 3.8, "band_gap_eV": 0.0, "states_at_fermi_level_per_eV_per_atom": 0.7, "unenhanced_sommerfeld_coefficient_mJ_per_K2_per_mol_of_atoms": 1.66, "density_g_per_cm3": 6.2, "volume_Å3_per_atom": 21.91, "magnetic_order": "none", "dimensions_of_bonding": 3, "is_polar": false, "nearest_neighbours_Å": {"Y–Rh": 2.99, "Y–Zn": 3.06}, "neighbours": {"Y1": "4 Rh at 2.99 Å, 4 Zn at 3.10 Å and 6 Y (1 at 3.30, 4 at 3.52 and 1 at 3.62 Å)", "Y2": "8 Zn (4 at 3.06 and 4 at 3.07 Å) and 6 Y (4 at 3.52, 1 at 3.60 and 1 at 3.62 Å)", "Rh": "8 Y at 2.99 Å and 2 Zn at 3.49 Å", "Zn1": "8 Y at 3.07 Å", "Zn2": "8 Y (4 at 3.06 and 4 at 3.10 Å) and 1 Rh at 3.49 Å"}, "shortest_distances_of_other_pairs_Å": {"Rh–Rh": 3.52, "Zn–Zn": 3.52}, "lowest_mixture_of_other_formulas": [{"formula": "Y6RhZn5", "space_group": "Cmmm", "share_of_atoms": 0.682, "formation_energy_eV_per_atom": -0.479, "structure_is_from": "Alexandria"}, {"formula": "Y5Rh3", "space_group": "P4/ncc", "share_of_atoms": 0.182, "formation_energy_eV_per_atom": -0.737, "structure_is_by_analogy": true}, {"formula": "YZn2", "space_group": "Imma", "share_of_atoms": 0.136, "formation_energy_eV_per_atom": -0.453, "structure_is_by_analogy": true}], "energy_above_that_mixture_meV_per_atom": 12}, "notes_on_the_results": {"notes": ["The relaxed crystal is itself among the listed phases, one from Alexandria.", "No lower state came from starting with parallel or opposed spins."]}, "run_times": {"relaxation_and_ground_state": ["The learned potential PET-MAD, first guess at the structure, which DFT may not use (8 atoms): 9 s on 4 vCPUs (AMD EPYC).", "r²SCAN single point, 12 runs: from 7 s (8 atoms, 200 k-points, light settings) to 24 s (16 atoms, 98 k-points, spin-polarised, light settings) on 4 vCPUs (AMD EPYC), summing to 3.0 min.", "r²SCAN single point (16 atoms, 128 k-points, spin-polarised, light settings): 12 s on 16 vCPUs (AMD EPYC).", "r²SCAN relaxation (8 atoms, 256 k-points, 4 steps): 16 s on 4 vCPUs (AMD EPYC).", "r²SCAN single point with band energies (8 atoms, 256 k-points, bands at 141 k-points): 7 s on 16 vCPUs (AMD EPYC).", "Together these used 19 vCPU-minutes."]}}